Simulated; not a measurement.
{"formula": "KMo2Br11", "space_group": "P-1", "property": "magnetic ground state among collinear orders", "method": {"name": "r²SCAN+U+rVV10 (U = 2.7 eV on Mo)", "program": "dft", "known_error": "On oxides and halides with a U in our tests, it told rightly whether a magnet has a net moment or is an antiferromagnet in 158 of 184, missed measured ordered moments by 0.3 μB on average, and gave an order to 10 of 11 that really have none. Its competing phases and elements may have used any of our builds. Put on one zero, their energies agreed within 0.13 meV per atom in nine of ten, but about one magnetic run in fifty ended in another state."}, "notes": ["The moments are spins alone, and a site's is that within a sphere whose radius is about 0.4 of its atom's shortest bond. That holds only a third to three quarters of a 4d or 5d ion's spin.", "A label such as Mo1 counts that element's sites, in the structure's order."], "caution": "Some of these results are doubtful; see the notes after them.", "values": {"magnetic_order": "ferromagnetic", "kind_of_order_is_decided_in_this_method": false, "net_moment_μB_per_formula_unit": 2.0, "magnetisation_T": 0.057, "site_moments_μB": {"Mo1": 1.43, "Mo2": 1.28, "Br1": -0.16, "Br2": -0.11, "Br3": -0.12, "Br4": -0.17, "Br5": -0.13, "Br7": -0.05, "Br8": -0.08, "Br9": -0.18, "Br10": -0.06, "Br11": -0.16}, "list_of_orders": [{"order": "parallel spins", "energy_meV_per_magnetic_atom": 0}, {"order": "spins opposed in none of the Mo2–Mo2 pairs at 4.01 Å, none at 6.17 Å and all of the Mo1–Mo1 pairs at 7.31 Å", "energy_meV_per_magnetic_atom": 0.9}, {"order": "spins opposed in none of the Mo2–Mo2 pairs at 4.01 Å, half at 6.17 Å and half of the Mo1–Mo1 pairs at 7.31 Å", "energy_meV_per_magnetic_atom": 10.9}, {"order": "spins opposed in all of the Mo2–Mo2 pairs at 4.01 Å, all at 6.17 Å and none of the Mo1–Mo1 pairs at 7.31 Å", "energy_meV_per_magnetic_atom": 14.6}]}, "structure": {"cell": {"a": 6.917, "b": 7.103, "c": 17.604, "alpha": 78.51, "beta": 77.35, "gamma": 83.08}, "sites": [["K", "2i", 0.2498, 0.2381, 0.0145], ["Mo", "2i", 0.1545, 0.6732, 0.1683], ["Mo", "2i", 0.3357, 0.8315, 0.59], ["Br", "2i", -0.0053, 0.8711, 0.6628], ["Br", "2i", 0.0645, 0.0181, 0.8374], ["Br", "2i", 0.1242, 0.5082, 0.8409], ["Br", "2i", 0.0697, 0.6205, 0.3159], ["Br", "2i", 0.2305, 0.7114, 0.4844], ["Br", "2i", 0.2418, 0.7313, 0.0116], ["Br", "2i", 0.2973, 0.1818, 0.4994], ["Br", "2i", 0.3783, 0.3657, 0.1728], ["Br", "2i", 0.4116, 0.5126, 0.6613], ["Br", "2i", 0.4515, 0.8596, 0.1563], ["Br", "2i", 0.4643, 0.998, 0.6744]], "relaxed_in": "r²SCAN+U+rVV10 (U = 2.7 eV on Mo)", "starting_structure": "a guess, made by putting other elements into another crystal's structure, and relaxing or resizing it with learned potentials"}, "ground_state": {"method": "r²SCAN+U+rVV10", "program": "dft", "energy_above_hull_meV_per_atom": 109}, "notes_on_the_results": {"notes": ["By their coarse meshes of k-points, the list's energies can be several meV off.", "The crystal's relaxation moved far from the starting structure.", "The magnetic order is undecided, since the lowest states are too close to rank with confidence. One of them has opposed spins and no net moment, and the values are for another.", "This is the lowest state found from 39 collinear starts. The list's distances and energies, per Mo, are from rougher runs with fewer k-points, on the structure relaxed from parallel spins. With the two compared states relaxed and with the full k-points, the best other state lies 0.9 meV per Mo higher. The list leaves out further states, from +15.4 up.", "The electrons with a U may settle in several states, and this is the lowest that a search found in this cell.", "A U works against bonds between atoms of Mo or W, and favours moments in their place. In our tests the U stretched the Mo–Mo pairs of four halides 0.6 to 0.7 Å beyond their measured lengths, which r²SCAN alone missed by 0.2 to 0.3. It stretched two other crystals' by 0.2, and left several as they were. In this crystal, atoms of Mo or W have moments, and their polyhedra share edges or faces. Not all such neighbours really bond. But if these do, their moments, their couplings and the gap may be false, and a form with shorter bonds may be more stable.", "The gap in r²SCAN+U+rVV10 may be too narrow, but a U on Mo or W can also open a gap in a crystal that is really a metal."]}}